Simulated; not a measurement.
{"film": "amorphous Ga–Zn oxide (Ga:Zn = 2:1)", "defect": "a proton", "series": "Protons in whole cells of amorphous In–Ga–Zn oxides, from film to film", "method": "Plane-wave PAW DFT in our DFT code, at the one k-point (¼, ¼, ¼) and at the film's own fixed lattice. r²SCAN found the structures, with the middle of a smooth cutoff at 330 eV in the searches and then at 540 eV. HSE06, DD-PBE0 and HISS are single points at those structures, at 510 eV. DD-PBE0 has 1/ε∞ = 0.313 of exact exchange, by the film's calculated ε∞, and HISS is a double range-separated hybrid. An even number of electrons was relaxed without spin, and then tested for a lower magnetic state in r²SCAN, but not in the hybrids. \"HSE06, relaxed\" has each structure converged again in HSE06. The search alone was at the k-point (½, ½, ½). A site is named by the metals about its O in the perfect film. The proton was relaxed from three starts on every O, and from more on the lower ones, with no anneal of the film. The hydride was relaxed in holes throughout the cell, and again about the lowest. A minimum or a hop wasn't kept if its atoms that move over 0.5 Å are 20 or more, and form a chain across the cell, and so join their own images. A glass can relax for good when it's disturbed. So at low or limiting minima the defect was undone and the film relaxed, and any gain of over 0.05 eV was added back there, and at each minimum that is nearer to that film than to the first. That test can miss a gain, so a low site may still owe some of its depth to one. It can also find a gain that a form hadn't taken, which puts that form too high. At −1, H was also searched throughout the cell as a hydroxyl beside two electrons that metals trap, mostly by drawing two metals together as the O between them made way. That search was at (¼, ¼, ¼), and passed over any form whose undoing left the glass itself lower. Each such form has its own correction for images. It had no hops, so how fast it arises is unknown. Hops between those minima were then tried in rounds, the likeliest to carry the flow first, by nudged elastic bands or from guessed saddles, and each saddle was converged and relaxed down both sides. It gets the lesser of their gains, and lies no lower than either. A converged elastic band also joins its own ends, at its top, and a low one that failed to was run longer, with twice the images. A band can step over a narrow saddle or a gain, or pass through a minimum or a hop that spans the cell, and so may join its ends too low. The search paired only minima whose O lie within 3.5 Å in the perfect film, and tried at most two hops between two O. But the film can shift two O together, so a last stage also allowed pairs whose O lie further apart, and any hop that was guessed to be low. It tried those that were likely to lower the way across, in up to six rounds. The long-range barrier is the top of the lowest way that was found from a site to its own periodic image, over the cell's lowest site, without the zero-point energy. The diffusivity D is that of one defect in equilibrium on the whole periodic network, as the mean of three axes. The search aims at the lowest way in any direction, so D is often that of one channel, which repeats from cell to cell. Rates are from harmonic transition-state theory with quantum modes and no thermal expansion, times Skodje and Truhlar's tunnelling factor for a parabolic barrier. A prefactor is one saddle's rate divided by exp(−barrier/kT), so it includes the zero-point energy, which the barrier leaves out. Every method's rate has r²SCAN's prefactor, in which any other mode within 15 cm⁻¹ of zero counts as 15. The modes are the whole cell's, at the search's settings. A site's share of the time includes its vibrations' free energy, and a rate from the lowest site counts only for that site's share. Only the sites and saddles that matter most were converged at 540 eV, and have their own hybrids and modes. The rest keep the search's energies, moved as those moved on average, though a hybrid can reorder them by a few tenths of an eV. A linear fit of ours, of the hybrids' energies to interatomic distances, then picked any further minima of charge +1 that a hybrid might put under the lowest, and up to three of those were converged too. One was passed over if it lay in another relaxed film, or if its own or a neighbour's undoing showed a gain in r²SCAN, or by that fit one of over half its depth in a hybrid. No value is the fit's. It also picked saddles to converge, where their assumed heights made a hybrid's way across seem too low or too high. A step's free energy is never taken as lower than that of either end. Where unconverged minima more than halved D in that way, the weightiest were converged too. A missed hop would make D too low, and a missed deeper site too high. A real film also has rarer and deeper sites than one cell, and other defects that trap, so fewer defects should move more slowly there. A formation energy has the Fermi level at the same method's conduction edge, with the atoms at rest, counts O from ½O₂ and H from ½H₂, and has Kumagai and Oba's correction for a charge's images, as the mean over the cell's converged structures at that charge. The level is the Fermi level at which the lowest forms that were found at the two charges tie, wherever they lie in the cell. It's counted from that edge, so one in the gap is negative. D at the edge is for the Fermi level at the conduction edge, if the proton freely becomes the cell's lowest hydride or, where that was searched, its lowest hydroxyl beside two trapped electrons, which are assumed not to move. It counts H's own three modes in each. A hydride can in fact hop, which may raise it by several decades where the (+1/−1) level is in the gap, while a lower form at −1 would lower it. In, Ga and Zn count as bonded to O within 2.65, 2.35 and 2.5 Å, and to H within 2.45, 2.2 and 2.25. A bond to O is broken or made if it passes that by 0.15 Å on both sides.", "film's_making": "The film is modelled by 8 cubic, periodic and stoichiometric cells of 168 atoms, with no surface and no hydrogen of their own. A learned potential cooled each from a melt, at 10 K/ps from 1,900 to 700 K, at no pressure. r²SCAN relaxed the cells to zero pressure, though a cube keeps a shear stress of about 1 GPa, and aged them: it put a vacancy (neutral, and +2) or a proton at each O, or a hydride beside each metal atom, relaxed, undid that and relaxed again, and kept any form that was over 0.04 eV lower with no O–O or metal–metal bond. A wider search can still find lower ones. A sputtered or ALD film isn't made so, and its structure may differ.", "known_errors": "In six cells of different compositions, r²SCAN's search went on with more starts at every O and about 70% more hops, but within its limits on which minima it pairs. That moved the barrier by at most 0.04 eV (3%), and D at 300 °C by at most 0.4 of a decade. An anneal by a learned potential, of 32 ps at up to 900 K, then led to a deeper site in two, by 0.12 and 0.18 eV (9 and 15% of the barrier, and about a decade in D), or in all six, by up to 0.5, if changes that span the cell count. In 14 cells the lowest site and the two weightiest saddles were converged again in a cell eight times as large, in r²SCAN at the lower cutoff and with no new search. The heights of 27 saddles moved by 0.12 eV (root mean square; 9% of the mean barrier), and by up to 0.3, while 1 didn't converge. None of those cells was of lowered density. Some of a site's depth in a hybrid may be a gain of the film's that r²SCAN lacks. The remaining tests were of single hops in such films. At the full cutoff and with opposite finite differences, 12 hops' r²SCAN prefactors moved by 0.08 of a decade (root mean square; 20%), but the harmonic approximation itself wasn't tested. At the same structures, 31 r²SCAN barriers differed in VASP by 0.05 eV (root mean square; 6%). Against the RPA at the same structures, 36 barriers of defects with H were on average 12% lower in r²SCAN, and 7 to 8% in HSE06 and DD-PBE0, while HISS's scattered by 12%. For 24 of bare vacancies, the root mean square difference was 5% in HSE06 and DD-PBE0, 10% in r²SCAN and 14% in HISS.", "lab_check": "For H⁺ in crystalline In₂O₃, HSE06's diffusivity at 450 °C was 6 times the measured one, within our bar of 30 times, but its activation energy was 44% (0.21 eV) too high, which misses our bar of 25%. In amorphous InGaZnO₄, HSE06's diffusivity (a geometric mean of eight cells) was off from four measured ones by a factor of 12 (from the logarithms' root mean square), within the bar of 30, being about 12 times too low at 100 °C and 19 times too high at 400. Its activation energy was 54% (0.44 eV) over the slope through those four, which misses the bar of 25%, and the other methods' were 46 to 68% over. The search was widened after the first comparison, in which HSE06 had a factor of 14 and 61%. The four are from one study, by way of a later paper's figure, of films rich in H whose ratio we took to be 1:1:1, and don't lie on one line: deuterium's slope up to 200 °C is 0.89 eV, and H's from 300 °C is 1.29. In crystalline ZnO, where we set no bar as measured slopes disagree, HSE06's diffusivity at 300 °C was about 85 times two measured ones, which traps may lower. Models of films' anneals and transistors' drift that were built on like calculations have missed their tests against measurements.", "cell": {"name": "cell 5", "atoms": "Ga48 Zn24 O96", "side_Å": 12.79, "film's_density_g/cm³": 5.08, "defects_per_cm³": "5e+20"}, "search": "432 relaxations and 407 tried hops (2 of them in the last stage) gave 374 minima and 321 saddles that were kept. Of those, 9 sites and 11 tops were converged at 540 eV and kept, which in r²SCAN at 300 °C have 95% of the defect's time and 57% of the resistance. The main ones are given.", "lowest_sites": [{"site": "O 89 (GaZn2)", "hydrogen": [{"nearest_O_Å": 0.976, "next_O_Å": 1.87, "between_those_O_Å": 2.84, "nearest_O's_metals": "Ga at 1.85 Å (4 O), Zn at 2.07 Å (4 O)", "Bader_charge_e": 0.61}], "film's_change": {"furthest_move": "Zn by 0.86 Å", "move_over_0.5_Å": "1 Zn and 1 O", "bonds_broken": "2 Zn–O", "bonds_made": "3 Zn–O"}, "over_the_lowest_eV": {"r²SCAN": 0.0, "HSE06": 0.0, "DD-PBE0": 0.02, "HISS": 0.13, "HSE06, relaxed": 0.0}, "share_of_the_defect's_time_in_r²SCAN": {"100 °C": "3%", "400 °C": "4%"}}, {"site": "O 124 (Ga3)", "hydrogen": [{"nearest_O_Å": 0.969, "next_O_Å": 2.45, "between_those_O_Å": 2.76, "nearest_O's_metals": "Ga at 1.89 Å (4 O), Ga at 2.06 Å (5 O)", "Bader_charge_e": 0.6}], "film's_change": {"furthest_move": "O by 0.50 Å", "bonds_broken": "1 Ga–O"}, "over_the_lowest_eV": {"r²SCAN": 0.0, "HSE06": 0.04, "DD-PBE0": 0.03, "HISS": 0.09, "HSE06, relaxed": 0.04}, "share_of_the_defect's_time_in_r²SCAN": {"100 °C": "5%", "400 °C": "6%"}}, {"site": "O 141 (GaZn2)", "hydrogen": [{"nearest_O_Å": 0.97, "next_O_Å": 2.04, "between_those_O_Å": 3.0, "nearest_O's_metals": "Ga at 1.85 Å (4 O), Zn at 2.02 Å (4 O)", "Bader_charge_e": 0.62}], "film's_change": {"furthest_move": "O by 1.46 Å", "move_over_0.5_Å": "6 O, 3 Zn and 1 Ga", "bonds_broken": "2 Ga–O and 5 Zn–O", "bonds_made": "3 Ga–O and 6 Zn–O"}, "over_the_lowest_eV": {"r²SCAN": 0.01, "HSE06": 0.08, "DD-PBE0": 0.19, "HISS": 0.42, "HSE06, relaxed": 0.08}, "share_of_the_defect's_time_in_r²SCAN": {"100 °C": "74%", "400 °C": "56%"}, "notes": ["Here or in a minimum beside it the film itself has relaxed for good, for which 0.08 eV, from the search, was added to every method's energy."]}, {"site": "O 141 (GaZn2)", "hydrogen": [{"nearest_O_Å": 0.98, "next_O_Å": 1.87, "between_those_O_Å": 2.85, "nearest_O's_metals": "Ga at 1.85 Å (4 O), Zn at 1.97 Å (4 O)", "Bader_charge_e": 0.64}], "film's_change": {"furthest_move": "Zn by 1.48 Å", "move_over_0.5_Å": "1 Zn and 3 O", "bonds_broken": "2 Ga–O and 4 Zn–O", "bonds_made": "3 Zn–O"}, "over_the_lowest_eV": {"r²SCAN": 0.04, "HSE06": 0.01, "DD-PBE0": 0.0, "HISS": 0.0, "HSE06, relaxed": 0.02}, "share_of_the_defect's_time_in_r²SCAN": {"100 °C": "1%", "400 °C": "1%"}}], "lowest_way_across_in_r²SCAN": {"steps": 28, "sites": "O 110 (Ga2Zn), O 85 (Ga2Zn), O 114 (Ga2Zn), O 150 (Ga3Zn), O 144 (Ga4), O 151 (GaZn2), O 142 (Ga2Zn2), O 95 (Ga2Zn), O 79 (Ga3), O 110 (Ga2Zn)"}, "limiting_steps": [{"step": "the film rearranges about the defect", "top": "a saddle", "sites": ["Ga2Zn"], "H_moves_Å": 1.34, "film's_change": {"furthest_move": "Zn by 1.89 Å", "move_over_0.5_Å": "1 Zn", "bonds_broken": "1 Ga–O and 3 Zn–O", "bonds_made": "1 Ga–O and 3 Zn–O"}, "hydrogen": [{"nearest_O_Å": 0.973, "next_O_Å": 2.05, "between_those_O_Å": 2.8, "nearest_O's_metals": "Ga at 1.87 Å (4 O), Ga at 2.06 Å (5 O)", "Bader_charge_e": 0.58}], "atoms_within_3.5_Å_of_the_moving_H_xyz": "H 0.00 0.00 0.00; O -0.87 0.29 0.32; O 0.60 -1.68 -1.01; O 1.84 0.91 -0.12; Ga -1.53 0.77 -1.36; Zn 0.26 -1.97 0.99; Ga 0.04 1.56 1.67; O 0.67 -0.18 2.30; Ga 2.27 -0.88 -0.55; O -0.16 1.66 -2.20; Ga 1.48 2.05 -1.56; O -0.53 3.06 0.37; O 2.29 -2.05 0.88; O -2.00 -0.47 -2.59", "imaginary_wavenumber_cm⁻¹": 110, "over_the_lowest_site_eV": {"r²SCAN": 1.07, "HSE06": 1.07, "DD-PBE0": 1.06, "HISS": 1.14, "HSE06, relaxed": 1.08}, "prefactor_from_r²SCAN's_lowest_site_THz": {"100 °C": 2.5, "200 °C": 3.0, "300 °C": 3.4, "400 °C": 3.6}, "share_of_the_network's_resistance_in_r²SCAN": {"100 °C": "53%", "400 °C": "16%"}, "sets_the_barrier_in": ["r²SCAN"]}, {"step": "the proton moves to another O, with its O–H bond whole at the top", "top": "a saddle", "sites": ["Ga3", "Ga2Zn"], "H_moves_Å": 2.54, "film's_change": {"furthest_move": "Ga by 0.69 Å", "move_over_0.5_Å": "1 Ga, 2 O and 1 Zn", "bonds_broken": "2 Ga–O and 1 Zn–O", "bonds_made": "1 Zn–O"}, "hydrogen": [{"nearest_O_Å": 1.05, "next_O_Å": 1.43, "between_those_O_Å": 2.39, "nearest_O's_metals": "Ga at 1.88 Å (4 O), Ga at 1.88 Å (4 O)", "Bader_charge_e": 0.62}], "atoms_within_3.5_Å_of_the_moving_H_xyz": "H 0.00 0.00 0.00; O 0.53 0.90 -0.13; O -0.17 -1.23 0.72; Ga 2.06 -0.19 -0.30; Ga -1.16 -0.28 1.89; Ga -0.65 2.25 0.42; O -1.97 1.21 1.22; O 2.24 -1.84 -1.08; Zn -0.33 -3.09 0.36; O 2.54 0.56 -1.99; O -1.39 2.84 -1.12; O -0.61 -2.41 -2.36; O -3.23 -1.13 -0.56", "imaginary_wavenumber_cm⁻¹": 104, "over_the_lowest_site_eV": {"r²SCAN": 1.18, "HSE06": 1.19, "DD-PBE0": 1.18, "HISS": 1.24, "HSE06, relaxed": 1.19}, "prefactor_from_r²SCAN's_lowest_site_THz": {"100 °C": 47.0, "200 °C": 40.0, "300 °C": 36.0, "400 °C": 32.0}, "share_of_the_network's_resistance_in_r²SCAN": {"100 °C": "8%", "400 °C": "8%"}}, {"step": "the proton turns on its O", "top": "a saddle", "sites": ["Ga2Zn"], "H_moves_Å": 2.52, "film's_change": {"furthest_move": "O by 0.56 Å", "move_over_0.5_Å": "1 O"}, "hydrogen": [{"nearest_O_Å": 0.973, "next_O_Å": 2.06, "between_those_O_Å": 2.69, "nearest_O's_metals": "Ga at 1.85 Å (4 O), Zn at 2.09 Å (4 O)", "Bader_charge_e": 0.57}], "atoms_within_3.5_Å_of_the_moving_H_xyz": "H 0.00 0.00 0.00; O -0.88 -0.38 -0.17; O 0.82 -0.04 1.89; O 1.90 0.80 -0.58; Zn 0.12 -2.20 0.12; Ga 0.28 1.69 1.47; Ga -1.38 0.43 -1.76; Ga 2.23 -0.97 -1.13; O 0.72 -1.92 -1.82; O -0.36 2.85 0.00; O -0.09 1.46 -2.56; O 2.11 -2.10 0.33; Ga 1.56 1.94 -2.00; Ga 2.40 -1.28 1.95; O -2.74 1.59 -1.30; O -0.90 1.68 2.87; O -0.99 -3.06 1.37", "imaginary_wavenumber_cm⁻¹": 176, "over_the_lowest_site_eV": {"r²SCAN": 1.14, "HSE06": 1.13, "DD-PBE0": 1.11, "HISS": 1.16, "HSE06, relaxed": 1.13}, "prefactor_from_r²SCAN's_lowest_site_THz": {"100 °C": 3.4, "200 °C": 4.2, "300 °C": 4.7, "400 °C": 5.0}, "share_of_the_network's_resistance_in_r²SCAN": {"100 °C": "7%", "400 °C": "7%"}}, {"step": "the proton turns on its O", "top": "a saddle", "sites": ["Ga2Zn"], "H_moves_Å": 2.25, "film's_change": {"furthest_move": "O by 0.38 Å"}, "hydrogen": [{"nearest_O_Å": 0.962, "next_O_Å": 2.1, "between_those_O_Å": 2.76, "nearest_O's_metals": "Ga at 1.85 Å (4 O), Ga at 1.94 Å (4 O)", "Bader_charge_e": 0.57}], "atoms_within_3.5_Å_of_the_moving_H_xyz": "H 0.00 0.00 0.00; O -0.62 0.63 -0.39; O 0.98 0.31 1.83; Ga 1.35 -1.38 1.12; Ga 0.39 2.12 -0.78; Ga -2.27 0.12 0.50; O -0.26 -2.35 0.33; O -1.71 -0.49 2.14; O 2.69 -0.94 0.01; O 1.99 1.51 -1.53; O -2.73 -0.99 -0.89; Ga -0.57 0.78 3.07; O -1.31 2.30 1.90; Zn -1.51 -2.52 -1.47; Zn -0.92 -2.30 2.26; Ga 3.29 0.81 -0.33; O -0.06 0.78 -3.32", "imaginary_wavenumber_cm⁻¹": 583, "over_the_lowest_site_eV": {"r²SCAN": 1.02, "HSE06": 1.08, "DD-PBE0": 1.19, "HISS": 1.45, "HSE06, relaxed": 1.09}, "prefactor_from_r²SCAN's_lowest_site_THz": {"100 °C": 1500.0, "200 °C": 1100.0, "300 °C": 950.0, "400 °C": 880.0}, "share_of_the_network's_resistance_in_r²SCAN": {"100 °C": "0%", "400 °C": "0%"}, "sets_the_barrier_in": ["HSE06", "HSE06, relaxed"]}, {"step": "the proton moves to another O, with its O–H bond whole at the top", "top": "a saddle", "sites": ["Ga2Zn", "Ga3"], "H_moves_Å": 2.57, "film's_change": {"furthest_move": "Zn by 0.52 Å", "move_over_0.5_Å": "1 Zn", "bonds_broken": "1 Ga–O and 1 Zn–O", "bonds_made": "2 Zn–O"}, "hydrogen": [{"nearest_O_Å": 0.969, "next_O_Å": 2.07, "between_those_O_Å": 2.77, "nearest_O's_metals": "Ga at 1.85 Å (4 O), Ga at 1.95 Å (4 O)", "Bader_charge_e": 0.6}], "atoms_within_3.5_Å_of_the_moving_H_xyz": "H 0.00 0.00 0.00; O -0.59 0.62 -0.46; O 1.06 0.31 1.75; Ga 0.46 2.13 -0.69; Ga -2.27 0.09 0.37; O -0.10 -2.22 0.60; Ga 1.56 -1.38 1.14; O -1.84 -0.32 2.07; O 2.78 -0.90 -0.10; O 2.03 1.52 -1.50; O -2.68 -1.04 -1.01; Ga -0.59 0.85 3.04; O -1.24 2.44 1.73; Zn -0.95 -2.01 2.37; Ga 3.37 0.85 -0.34", "imaginary_wavenumber_cm⁻¹": 432, "over_the_lowest_site_eV": {"r²SCAN": 1.06, "HSE06": 1.13, "DD-PBE0": 1.17, "HISS": 1.33, "HSE06, relaxed": 1.13}, "prefactor_from_r²SCAN's_lowest_site_THz": {"100 °C": 150.0, "200 °C": 140.0, "300 °C": 130.0, "400 °C": 130.0}, "share_of_the_network's_resistance_in_r²SCAN": {"100 °C": "0%", "400 °C": "0%"}, "sets_the_barrier_in": ["DD-PBE0", "HISS"]}], "long-range_barrier_eV": {"r²SCAN": 1.07, "HSE06": 1.08, "DD-PBE0": 1.17, "HISS": 1.33, "HSE06, relaxed": 1.09}, "its_range_across_methods": {"eV": 0.26, "percent_of_their_mean": 22}, "that_barrier_plus_the_lowest_site's_formation_energy_eV": {"r²SCAN": 0.69, "HSE06": 0.94, "DD-PBE0": 1.56, "HISS": 1.45, "HSE06, relaxed": 0.97}, "level_(+1/−1)_between_the_lowest_forms,_with_H⁻_alone_at_−1,_from_the_conduction_edge_eV": {"r²SCAN": -0.04, "HSE06": -0.27, "DD-PBE0": -0.82, "HISS": -0.6, "HSE06, relaxed": -0.29}, "that_level_with_the_lower_of_H⁻_and_a_hydroxyl_beside_two_trapped_electrons_eV": {"r²SCAN": -0.04, "HSE06": -0.27, "DD-PBE0": -0.82, "HISS": -0.6, "HSE06, relaxed": -0.29}, "methods_agree_on_that_one's_sign": true, "diffusivity": {"100 °C": {"log10_of_D_in_cm²/s": {"r²SCAN": -17.5, "DD-PBE0": -16.7, "HISS": -17.9}, "range_in_decades": 1.2, "log10_of_D_at_the_edge": {"r²SCAN": -18.7, "HSE06": -25.0, "DD-PBE0": -39.8, "HISS": -35.6, "HSE06, relaxed": -25.7}, "proton's_over_deuteron's_in_r²SCAN": 1.1}, "200 °C": {"log10_of_D_in_cm²/s": {"r²SCAN": -14.3, "HSE06": -13.9, "DD-PBE0": -13.7, "HISS": -14.4, "HSE06, relaxed": -14.0}, "range_in_decades": 0.7, "log10_of_D_at_the_edge": {"r²SCAN": -15.0, "HSE06": -20.0, "DD-PBE0": -31.6, "HISS": -28.2, "HSE06, relaxed": -20.5}, "proton's_over_deuteron's_in_r²SCAN": 1.2}, "300 °C": {"log10_of_D_in_cm²/s": {"r²SCAN": -12.1, "HSE06": -11.9, "DD-PBE0": -11.7, "HISS": -12.2, "HSE06, relaxed": -11.9}, "range_in_decades": 0.4, "proton's_over_deuteron's_in_r²SCAN": 1.3}, "400 °C": {"log10_of_D_in_cm²/s": {"r²SCAN": -10.6, "HSE06": -10.5, "DD-PBE0": -10.3, "HISS": -10.6, "HSE06, relaxed": -10.5}, "range_in_decades": 0.3, "log10_of_D_at_the_edge": {"r²SCAN": -10.9, "HSE06": -14.3, "DD-PBE0": -22.5, "HISS": -20.1, "HSE06, relaxed": -14.7}, "proton's_over_deuteron's_in_r²SCAN": 1.3}}, "Arrhenius_fit_of_D": {"activation_energy_eV": {"r²SCAN": 1.15, "HSE06": 1.09, "DD-PBE0": 1.06, "HISS": 1.21, "HSE06, relaxed": 1.1}, "log10_of_D0_in_cm²/s": {"r²SCAN": -2.0, "HSE06": -2.3, "DD-PBE0": -2.4, "HISS": -1.5, "HSE06, relaxed": -2.3}}, "notes": ["The defect was undone at 77 minima of charge +1, and gains of up to 0.08 eV were added back at 38 of all 374.", "At 1 of the converged sites and tops the run in relaxed HSE06 failed or moved away, so the HSE06 single point stands in, plus the others' mean change on relaxing."], "run_times": ["rough r²SCAN relaxations of a search, in our DFT code, 81 runs (168 atoms): 34 to 530 s each on 4 vCPUs (AMD EPYC, Intel Xeon).", "rough r²SCAN searches for saddles, from guesses or nudged elastic bands, with their descents, in our DFT code, 401 runs (169 atoms): 88 to 4,427 s each on 4 vCPUs (AMD EPYC, Intel Xeon).", "rough r²SCAN nudged elastic bands with twice the images, and their saddles and descents, in our DFT code (169 atoms): 5,850 s on 8 vCPUs (Intel Xeon).", "rough r²SCAN searches for saddles, from guesses or nudged elastic bands, with their descents, in our DFT code, 2 runs (169 atoms): 253 to 367 s each on 8 vCPUs (Intel Xeon).", "rough r²SCAN relaxations of a search, in our DFT code, 2 runs (168 atoms): 65 to 82 s each on 8 vCPUs (AMD EPYC, Intel Xeon).", "r²SCAN relaxation and single point, in our DFT code, 9 runs (169 atoms): 138 to 545 s each on 8 vCPUs (AMD EPYC, Intel Xeon).", "single points in HSE06, DD-PBE0, HISS, with the search for lower states, in our DFT code, 20 runs (169 atoms): 38 to 59 s each on one H100.", "HSE06 relaxation and single point, in our DFT code, 9 runs (169 atoms): 21 to 32 s each on one H100.", "the whole cell's rough r²SCAN force constants, by finite differences, in our DFT code, 20 runs (169 atoms): 120 to 163 s each on one H100.", "r²SCAN saddle search and single point, in our DFT code, 11 runs (169 atoms): 185 to 940 s each on 8 vCPUs (AMD EPYC, Intel Xeon).", "HSE06 saddle search and single point, in our DFT code, 11 runs (169 atoms): 24 to 78 s each on one H100.", "the molecule H₂ in each method, in our DFT code (2 atoms): 56 s on one H200."]}